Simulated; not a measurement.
{"formula": "Gd5V2O12", "space_group": "C2", "property": "phonon spectrum", "method": {"name": "harmonic phonons by finite displacements in r²SCAN+U", "program": "The DFT code for the forces and phonopy 4.13 for the interpolation, with our own scripts for the force constants and sums", "known_error": "In our tests of r²SCAN on magnetic insulators, mostly with a U, the highest optical frequency at Γ, without any longitudinal shift, was typically 1% from the measured one and at worst 35% (17 crystals), and the entropy, which lacks the spins' part, up to 22% too low (4)."}, "notes": ["The force constants are from frozen waves at 6 distinct wavevectors, on a superlattice that is at least 11 Å across.", "The LO–TO splitting is from Born charges and ε∞ found by perturbation theory with PBEsol+U, on the crystal as relaxed in PBEsol+U, with a U of 2.4 eV on V, so the longitudinal modes and the highest frequency are less sure than the rest.", "The optical frequencies at Γ are without the shift of the longitudinal modes.", "The sums over the modes are given whether or not the crystal survives to each temperature, and leave out anharmonicity, thermal expansion and the spins' part.", "The forces are those of its calculated ferrimagnetic order at 0 K.", "An instability between the calculated wavevectors could be missed, as could a weak one to a uniform strain.", "The Debye temperature is that of a Debye spectrum with the same mean frequency, and can lie far from the usual one, which rests on the sound waves.", "The dispersion's lines are in the reciprocal axes of the conventional cell, and run from Γ up to the wave that doubles the primitive cell. A point with * is interpolated, which is least sure for the lowest branches, and can make a real mode imaginary. At ζ = 0 the longitudinal modes have their shift for that direction.", "Wavevectors q are in the reciprocal axes of the conventional cell.", "The remaining notes are on the crystal's structure and ground state.", "In our tests on oxides, the gap in r²SCAN with a U missed measured ones by 0.5 eV on average, and was about as often too wide as too narrow.", "r²SCAN+U can choose the wrong magnetic order, or give one to a crystal that really has none."], "caution": "The crystal's structure or ground state is in some doubt; see the notes after the results.", "values": {"has_imaginary_modes": false, "highest_frequency_cm-1": 782, "optical_frequencies_at_gamma_cm-1": [74, 104, 107, 110, 110, 121, 133, 138, 143, 150, 156, 166, 186, 190, 198, 218, 235, 236, 282, 288, 291, 301, 311, 317, 320, 320, 323, 336, 342, 343, 356, 359, 365, 382, 384, 399, 406, 408, 423, 444, 448, 480, 482, 500, 507, 543, 543, 562, 577, 614, 616, 702, 713, 757], "highest_longitudinal_frequency_at_gamma_cm-1": 762, "frequencies_at_zone_boundary_cm-1": {"q = (0, 0, 1/2)": [61, 67, 67, 72, 109, 111, 116, 123, 123, 132, 133, 136, 144, 149, 152, 179, 196, 196, 231, 244, 252, 283, 287, 292, 306, 311, 316, 322, 323, 336, 336, 339, 346, 355, 368, 372, 388, 389, 394, 411, 425, 441, 451, 470, 479, 494, 504, 514, 537, 550, 570, 582, 601, 616, 707, 744, 782], "q = (1, 0, 0)": [68, 72, 79, 92, 96, 104, 105, 123, 126, 128, 133, 138, 148, 157, 160, 192, 194, 213, 221, 230, 233, 270, 283, 301, 307, 309, 319, 321, 329, 331, 332, 338, 343, 366, 369, 375, 379, 390, 395, 411, 415, 441, 451, 466, 470, 481, 499, 513, 535, 554, 577, 578, 628, 700, 718, 740, 758], "q = (1/2, 1/2, 1/2)": [78, 86, 96, 96, 105, 111, 114, 116, 118, 142, 144, 145, 162, 166, 173, 179, 193, 212, 224, 233, 241, 253, 278, 291, 305, 315, 318, 335, 341, 344, 353, 356, 368, 376, 377, 388, 391, 396, 411, 414, 421, 430, 451, 454, 467, 485, 492, 516, 541, 563, 570, 594, 601, 646, 710, 724, 737], "q = (1/2, 1/2, 0)": [80, 81, 84, 87, 90, 106, 114, 117, 121, 121, 133, 152, 162, 169, 185, 187, 199, 212, 222, 227, 236, 254, 282, 297, 298, 306, 327, 338, 342, 348, 351, 360, 368, 376, 378, 385, 394, 401, 405, 410, 421, 432, 443, 452, 469, 482, 495, 519, 545, 558, 568, 600, 632, 655, 678, 711, 755], "q = (1, 0, 1/2)": [81, 82, 85, 91, 103, 107, 115, 117, 126, 127, 135, 135, 156, 163, 176, 181, 192, 199, 212, 218, 227, 276, 279, 296, 303, 305, 321, 324, 327, 332, 335, 336, 351, 362, 373, 377, 381, 383, 399, 413, 416, 442, 456, 458, 464, 486, 496, 506, 545, 549, 580, 582, 600, 705, 706, 746, 765]}, "dispersion_cm-1": {"(ζ, 0, 0)": {"ζ = 0": [0, 0, 0, 74, 104, 107, 110, 110, 121, 133, 138, 143, 150, 156, 166, 186, 190, 214, 229, 235, 237, 282, 288, 292, 301, 314, 317, 320, 323, 328, 342, 343, 355, 359, 362, 365, 382, 384, 399, 406, 423, 440, 448, 461, 482, 497, 500, 519, 543, 553, 562, 608, 616, 698, 713, 728, 757], "ζ = 1/2*": [44, 45, 74, 87, 97, 103, 111, 119, 122, 124, 134, 137, 141, 159, 179, 179, 189, 219, 225, 228, 235, 272, 286, 298, 304, 314, 318, 323, 324, 330, 340, 342, 351, 355, 363, 369, 383, 390, 397, 411, 422, 434, 442, 463, 480, 487, 515, 516, 529, 549, 564, 599, 624, 699, 718, 732, 758], "ζ = 1": [68, 72, 79, 92, 96, 104, 105, 123, 126, 128, 133, 138, 148, 157, 160, 192, 194, 213, 221, 230, 233, 270, 283, 301, 307, 309, 319, 321, 329, 331, 332, 338, 343, 366, 369, 375, 379, 390, 395, 411, 415, 441, 451, 466, 470, 481, 499, 513, 535, 554, 577, 578, 628, 700, 718, 740, 758]}, "(0, ζ, 0)": {"ζ = 0": [0, 0, 0, 74, 104, 107, 110, 111, 121, 133, 138, 143, 150, 156, 166, 186, 190, 198, 218, 235, 236, 288, 291, 296, 311, 316, 320, 320, 320, 336, 342, 342, 356, 359, 365, 373, 384, 399, 406, 408, 423, 444, 447, 473, 480, 493, 507, 538, 543, 558, 565, 577, 613, 631, 702, 714, 762], "ζ = 1/2*": [75, 81, 87, 87, 93, 103, 110, 114, 116, 128, 141, 160, 161, 166, 179, 186, 199, 215, 220, 230, 235, 257, 281, 297, 303, 307, 328, 331, 342, 345, 351, 358, 372, 374, 381, 382, 391, 406, 412, 417, 417, 426, 443, 454, 462, 489, 498, 518, 551, 553, 577, 579, 634, 659, 678, 709, 755], "ζ = 1": [68, 72, 79, 92, 96, 104, 105, 123, 126, 128, 133, 138, 148, 157, 160, 192, 194, 213, 221, 230, 233, 270, 283, 301, 307, 309, 319, 321, 329, 331, 332, 338, 343, 366, 369, 375, 379, 390, 395, 411, 415, 441, 451, 466, 470, 481, 499, 513, 535, 554, 577, 578, 628, 700, 718, 740, 758]}, "(0, 0, ζ)": {"ζ = 0": [0, 0, 0, 80, 106, 107, 110, 110, 121, 133, 140, 143, 150, 160, 167, 187, 190, 201, 235, 236, 242, 282, 288, 291, 301, 315, 317, 320, 323, 331, 341, 343, 355, 359, 365, 379, 382, 384, 400, 406, 423, 440, 448, 479, 482, 489, 500, 508, 543, 543, 562, 579, 614, 616, 713, 757, 759], "ζ = 1/4*": [33, 38, 67, 89, 94, 99, 113, 114, 123, 130, 140, 144, 146, 153, 173, 174, 192, 200, 233, 243, 244, 282, 288, 292, 304, 311, 316, 320, 326, 329, 339, 343, 353, 358, 364, 377, 382, 388, 396, 409, 425, 441, 449, 474, 481, 491, 503, 511, 539, 548, 566, 579, 607, 617, 710, 746, 774], "ζ = 1/2": [61, 67, 67, 72, 109, 111, 116, 123, 123, 132, 133, 136, 144, 149, 152, 179, 196, 196, 231, 244, 252, 283, 287, 292, 306, 311, 316, 322, 323, 336, 336, 339, 346, 355, 368, 372, 388, 389, 394, 411, 425, 441, 451, 470, 479, 494, 504, 514, 537, 550, 570, 582, 601, 616, 707, 744, 782]}}, "density_of_states": {"bin_width_cm-1": 40, "percent_of_modes": [0, 3, 11, 8, 8, 6, 2, 8, 11, 9, 7, 5, 5, 4, 4, 2, 1, 3, 2, 0]}, "mean_frequency_cm-1": 334, "mean_frequency_by_element_cm-1": {"Gd": 139, "V": 327, "O": 417}, "debye_temperature_of_the_mean_frequency_K": 641, "widest_gap_cm-1": 0, "zero_point_energy_meV_per_atom": 62.2, "vibrational_free_energy_meV_per_atom": {"50 K": 62, "100 K": 60, "200 K": 51, "298 K": 33, "600 K": -57, "1000 K": -232}, "vibrational_entropy_J_per_K_mol_atoms": {"50 K": 1.4, "100 K": 5.1, "200 K": 13.4, "298 K": 20.5, "600 K": 35.7, "1000 K": 48.0}, "isochoric_heat_capacity_J_per_K_mol_atoms": {"50 K": 3.1, "100 K": 8.2, "200 K": 15.8, "298 K": 19.7, "600 K": 23.3, "1000 K": 24.3}, "isochoric_specific_heat_at_298_K_J_per_g_K": 0.346, "mean_on_site_force_constant_N_per_m": {"Gd": 223, "V": 417, "O": 184}, "rms_displacement_along_one_axis_at_298_K_Å": {"Gd": 0.064, "V": 0.066, "O": 0.077}, "rms_displacement_along_one_axis_at_0_K_Å": {"Gd": 0.03, "V": 0.038, "O": 0.055}, "rms_displacement_by_axis_at_298_K_Å": {"Gd": {"a": 0.062, "b": 0.065, "c": 0.065}, "V": {"a": 0.059, "b": 0.064, "c": 0.074}, "O": {"a": 0.075, "b": 0.076, "c": 0.079}}}, "structure": {"cell": {"a": 12.257, "b": 5.861, "c": 7.372, "beta": 107.47}, "sites": [["Gd", "2a", 0, 0, 0], ["Gd", "4c", 0.1906, 0.5014, 0.3321], ["Gd", "4c", 0.1925, 0.5026, 0.8575], ["V", "2b", 0, 0.2664, 0.5], ["V", "2b", 0, 0.793, 0.5], ["O", "4c", 0.0003, 0.5059, 0.3245], ["O", "4c", 0.0011, 0.9885, 0.6803], ["O", "4c", 0.1535, 0.251, 0.0773], ["O", "4c", 0.1544, 0.7509, 0.078], ["O", "4c", 0.1563, 0.7408, 0.577], ["O", "4c", 0.1563, 0.2549, 0.5768]], "relaxed_in": "r²SCAN+U (U = 1 eV on V)", "starting_structure": "a guess, made by putting other elements into another crystal's structure, and relaxing or resizing it with learned potentials"}, "ground_state": {"method": "r²SCAN+U", "program": "dft", "energy_above_hull_meV_per_atom": 8, "magnetic_order": "ferrimagnetic", "kind_of_order_is_decided_in_this_method": false}, "notes_on_the_results": {"notes": ["The zone's boundary is listed only where a wave doubles the cell. The softest mode there has 90% of its kinetic energy on Gd, and moves the atoms mostly along b. Gd moves furthest.", "The spectrum has no gap wider than 6 cm⁻¹.", "The remaining notes are on the crystal's structure and ground state.", "The magnetic order is undecided, since the lowest states are too close to rank with confidence."]}, "run_times": {"this_property": ["r²SCAN+U single point, 263 runs (spin-polarised): from 36 s (19 atoms, 120 k-points) to 3.5 min (38 atoms, 60 k-points) on 16 vCPUs, summing to 7.2 h.", "PBEsol+U single point, 4 runs (19 atoms, spin-polarised): from 21 s (30 k-points, light settings) to 29 s (36 k-points) on 4 vCPUs (AMD EPYC), summing to 96 s.", "PBEsol+U single point (19 atoms, 180 k-points, spin-polarised): 30 s on 16 vCPUs (AMD EPYC).", "PBEsol+U search for the lowest filling of the orbitals, 2 runs (19 atoms, 15 k-points, spin-polarised, light settings): 24 to 84 s each on 4 vCPUs (AMD EPYC).", "PBEsol+U relaxation (19 atoms, 36 k-points, spin-polarised, 8 steps): 23 s on 16 vCPUs (AMD EPYC).", "PBEsol+U single point with band energies, 3 runs (19 atoms, 180 k-points, spin-polarised): from 30 s (bands at 15 k-points) to 53 s (bands at 107 k-points) on 16 vCPUs (AMD EPYC), summing to 2.1 min.", "PBEsol+U DFPT permittivity and Born charges with their ground state (19 atoms, 120 k-points, further k-points of its own for the field's response, spin-polarised): 2.0 min on 16 vCPUs (AMD EPYC).", "phonopy, phonon spectrum and thermal properties from given force constants (19 atoms): 8 s on 4 vCPUs (AMD EPYC).", "phonopy, phonon density of states from given force constants (19 atoms): 4 s on 4 vCPUs (AMD EPYC).", "phonopy, phonon dispersion from given force constants (19 atoms): 1 s on 4 vCPUs (AMD EPYC).", "Together these used 117 vCPU-hours."]}}